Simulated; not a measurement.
{"formula": "Sc2O3", "space_group": "Ia-3", "property": "each d shell's own U and V, and the gap and moments with them", "method": {"name": "linear response for U and V, starting from the crystal as relaxed in r²SCAN", "program": "dft", "settings": {"element": "Sc"}, "run_in": "PBEsol+U+V", "as_run": ["The DFT code calculated U and V by linear response in PBEsol, without spin and with no atom moved, and repeated that until they were self-consistent."], "by_quantity": ["band gap: PBEsol with its own U and V"], "in_general": "U, the repulsion within a d shell, and V, that with the ligands' p shells, come from their occupations' response to shifted levels, self-consistently in PBEsol, on the ground state's structure and magnetic order. A U belongs to its functional and orbitals, here the 2+ ions'. Gaps missed measured ones by 0.7 eV on average. A 3d oxide's valence top can be falsely O p, as in LiCoO₂. The DFT code calculates the states, their responses and each U and V. Our own scripts take means, gaps and orbitals' shares from its outputs, and the middle of any V that it gives only as a range.", "caveats": ["U and V are calculated, but the orbitals on which they act were chosen here partly for giving gaps nearer to some measured ones, perhaps including this crystal's."]}, "notes": ["The DFT code calculated U and V by linear response in PBEsol, without spin and with no atom moved, and repeated that until they were self-consistent."], "values": {"mean_U_by_linear_response_in_eV": 4.58, "mean_V_to_the_ligands_by_linear_response_in_eV": 0.99, "band_gap_by_PBEsol+U+V_in_eV": 5.07, "largest_moment_of_an_atom_by_PBEsol+U+V_in_μB": 0, "d_share_of_the_valence-band_top_by_PBEsol+U+V_in_%": 3}, "structure": {"cell": {"a": 9.836}, "sites": [["Sc", "8a", 0, 0, 0], ["Sc", "24d", 0.2859, 0, 0.25], ["O", "48e", 0.0955, 0.1415, 0.6311]], "relaxed_in": "r²SCAN", "starting_structure": "a measured one from the Crystallography Open Database"}, "notes_on_the_results": {"notes": ["U: Sc1 4.63 and Sc2 4.56 eV. V: Sc–O 1.07 eV at 2.08 Å and 0.89 eV at 2.16 Å, with 1.00 eV at lengths between.", "Raising the d levels of one Sc atom drives electrons out of its shell at 0.186 per eV with the potential held, and at 0.105 once the other electrons have responded, on average over the Sc atoms. U is roughly the difference of those two rates' reciprocals.", "Occupations of the natural d orbitals, out of 1: Sc1, 1.13 electrons, 0.18 × 2, 0.07 × 3 of each spin; Sc2, 1.15 electrons, 0.17 × 2, 0.08 × 3 of each spin.", "Band gap: U and V give 5.07 eV, the same U alone gives 4.89 eV, and plain PBEsol gives 3.85 eV.", "Within 0.3 eV of the k-mesh's band edges, the valence band is 95% O p and 3% Sc d, and the conduction band 57% Sc d and 41% other orbitals. Here d is counted on the 2+ ions' orbitals, and the other orbitals are all the rest, such as s bands and the other cations' empty shells."]}, "run_times": {"this_calculation": ["PBEsol+U+V self-consistent Hubbard parameters by DFPT with ground states and bands (40 atoms, 2×2×2 k-mesh, 1×1×1 q-mesh): 1.9 min on 32 vCPUs (AMD EPYC)."]}}